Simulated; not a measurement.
{"formula": "Ti2(PO4)2(SeO4)", "space_group": "Cc", "property": "band gap under pressure", "method": {"name": "r²SCAN, from cells of slightly less and more volume with the shape and atoms relaxed, at 0 K", "program": "dft", "known_error": "In our tests of r²SCAN on nine mostly stiff crystals without moments, the gap's dE/d ln V was on average 1.0 eV from the measured one and its dE/dP 7 meV per GPa, though a soft crystal's error per GPa can be many times that."}, "notes": ["The remaining notes are on the crystal's structure and ground state.", "In a wide-gap oxide of Ti, V, Nb, Ta, Mo or W, the gap in r²SCAN is typically 0 to 15% below the measured edge of absorption, by our tests."], "caution": "Some of these results are doubtful; see the notes after them.", "values": {"gap_slope_with_pressure_meV_per_GPa": null, "gap_slope_with_log_volume_eV": null, "least_direct_gap_slope_with_log_volume_eV": -0.45, "hydrostatic_bulk_modulus_GPa": 51.3}, "structure": {"cell": {"a": 14.808, "b": 8.633, "c": 8.859, "beta": 123.96}, "sites": [["Ti", "4a", 0, 0.2298, 0], ["Ti", "4a", 0.2181, 0.2551, 0.6437], ["P", "4a", 0.1133, 0.0237, 0.8265], ["P", "4a", 0.2492, 0.396, 0.3278], ["Se", "4a", 0.4589, 0.0944, 0.8023], ["O", "4a", 0.0258, 0.0764, 0.167], ["O", "4a", 0.05, 0.1217, 0.8828], ["O", "4a", 0.0668, 0.3181, 0.4673], ["O", "4a", 0.1441, 0.3203, 0.1735], ["O", "4a", 0.1674, 0.1298, 0.7629], ["O", "4a", 0.1955, 0.0779, 0.484], ["O", "4a", 0.2425, 0.4279, 0.7924], ["O", "4a", 0.2624, 0.3711, 0.5114], ["O", "4a", 0.3496, 0.3319, 0.3394], ["O", "4a", 0.3629, 0.1695, 0.8191], ["O", "4a", 0.4382, 0.123, 0.6037], ["O", "4a", 0.4653, 0.0925, 0.3263]], "relaxed_in": "r²SCAN", "starting_structure": "a guess, made by putting other elements into another crystal's structure, and relaxing or resizing it with learned potentials"}, "ground_state": {"method": "r²SCAN", "program": "dft", "energy_above_hull_meV_per_atom": 0, "band_gap_eV": 3.1, "magnetic_order": "none"}, "notes_on_the_results": {"notes": ["With 2% less and more volume (steps of 0.02 in ln V), and the shape and atoms relaxed, the pressure changes by +1.01 and −1.05 GPa, which is a bulk modulus of 51.3 GPa. Each 1% of volume changes a by 0.18%, b by 0.01% and c by 0.50%, and the angles too.", "The r²SCAN gap changes by +10 meV when squeezed and by −54 meV when stretched. Those make no single slope, as the bottom of the conduction bands moves to another k-point when stretched. The squeezed side alone gives a dE/d ln V of −0.52 eV and the stretched side −2.68, and neither counts as a result.", "The least direct gap changes by +10 meV when squeezed and by −8 meV when stretched, so its dE/d ln V is −0.45 eV and its dE/dP is 8.8 meV per GPa.", "Its elastic constants didn't settle whether the structure is mechanically stable, and these results are for it with its symmetry kept.", "A slope of under 1 eV in the volume is within the method's error, so even its sign is unsure."]}, "run_times": {"this_property": ["r²SCAN relaxation in a fixed cell, 7 runs (34 atoms, 96 k-points): from 53 s (4 steps) to 2.3 min (7 steps) on 16 vCPUs (AMD EPYC), summing to 11 min.", "r²SCAN single point with band energies, 3 runs (34 atoms, 24 k-points): from 16 s (bands at 33 k-points) to 30 s (bands at 32 k-points) on 16 vCPUs (AMD EPYC), summing to 65 s.", "Together these used 3.1 vCPU-hours."]}}